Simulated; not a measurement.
{"formula": "Pu2Rh3Al", "space_group": "R-3m", "property": "magnetic ground state among collinear orders", "method": {"name": "r²SCAN", "program": "dft", "known_error": "On compounds of Ce, Yb and the actinides in our tests, it told rightly whether a magnet has a net moment or is an antiferromagnet in 29 of 41, and gave moments to 30 of 43 that have no magnetic order."}, "notes": ["The moments are spins alone, and a site's is that within a sphere whose radius is about 0.4 of its atom's shortest bond.", "The values with spin–orbit coupling rest on a further run, with no atom moved and the spins started along c. All the others leave it out. A small change in an actinide's spin doesn't show that the coupling matters little.", "A partly filled 5f shell has several states in r²SCAN, and a calculation can end in one that is up to 0.1 eV per atom above the lowest, with another gap and another ranking of the magnetic orders. In our tests, r²SCAN's volumes for metals with moments on plutonium ran from 6% too small to 10% too large.", "The moments on plutonium are the spins alone, without the orbital moment, which opposes the spin and is usually as large or larger. The real moments on plutonium, and their order, may be quite different, and in many such metals they vanish. With five 5f electrons plutonium's real moment is about 1 μB at most, and with six it is zero, so a larger spin here doesn't mean a larger real moment.", "The fillings of the 5f orbitals in these states weren't compared, so some of the difference between them may not be a coupling of the spins.", "DFT can miss strong correlation in the 5f bands of plutonium, so the real states at the Fermi level may be quite different.", "r²SCAN can give a metal moments that are too large, or that the real one lacks, and can choose the wrong order."], "caution": "Some of these results are doubtful; see the notes after them.", "values": {"magnetic_order": "antiferromagnetic", "kind_of_order_is_decided_in_this_method": true, "net_moment_μB_per_formula_unit": 0.0, "site_moments_μB": {"Pu": [4.56, -4.56], "Rh": [0.07, -0.07, 0.0]}, "with_spin_orbit": {"sizes_of_spin_moments_μB": {"Pu": 4.3}}, "without_it_on_the_same_k_points": {"sizes_of_spin_moments_μB": {"Pu": 4.56}}, "list_of_orders_from_another_structure_or_filling": [{"order": "the ground state's order (spins opposed in all of the Pu–Pu pairs at 2.92 Å, 2/3 at 3.40 Å and 1/3 at 5.83 Å)", "energy_meV_per_magnetic_atom": -85}, {"order": "spins opposed in all of the Pu–Pu pairs at 2.92 Å, 1/3 at 3.40 Å and 1/3 at 5.83 Å", "energy_meV_per_magnetic_atom": -83}, {"order": "spins opposed in all of the Pu–Pu pairs at 2.92 Å, 2/3 at 3.40 Å and 2/3 at 5.83 Å", "energy_meV_per_magnetic_atom": -81}, {"order": "spins opposed in none of the Pu–Pu pairs at 2.92 Å, 2/3 at 3.40 Å and 2/3 at 5.83 Å", "energy_meV_per_magnetic_atom": -74}, {"order": "parallel spins", "energy_meV_per_magnetic_atom": 0}]}, "structure": {"cell": {"a": 5.672, "c": 11.448}, "sites": [["Pu", "6c", 0, 0, 0.3754], ["Rh", "9d", 0.5, 0, 0.5], ["Al", "3a", 0, 0, 0]], "relaxed_in": "r²SCAN", "starting_structure": "a guess, made by putting other elements into another crystal's structure, and relaxing or resizing it with learned potentials"}, "ground_state": {"method": "r²SCAN", "program": "dft", "energy_above_hull_meV_per_atom": 0}, "notes_on_the_results": {"notes": ["By their coarse meshes of k-points, the list's energies can be several meV off.", "The runs in the list of orders had another structure, spin state or filling of the orbitals than the ground state, so their energies don't measure the coupling of its spins.", "Learned potentials relaxed some other structures of this formula and put them higher, and DFT didn't calculate them, so one may still be lower.", "Spins are opposed in all of the Pu–Pu pairs at 2.85 Å and in 2/3 at 3.41 Å. The spins form (101) layers 1.1 to 3.4 Å apart, two up and two down.", "This is the lowest state found from ten collinear starts. The list's distances and energies, per Pu, are from rougher runs with fewer k-points, on the structure to which parallel spins first relaxed. With the two compared states relaxed and with the full k-points, this state lies 40 meV per Pu below parallel spins. The list leaves out further states, from −13.0 up.", "Parallel spins gain 55 meV per Pu by a distortion that changes the crystal's symmetry, to which an opposed order led, and the comparison allows for that. Much of that gain may come from another filling of the f orbitals, and not from the atoms' moves.", "In its magnetic order, a distortion strains the crystal by up to 0.9% and shifts atoms by up to 0.03 Å, which is averaged out in the structure that is given."]}}